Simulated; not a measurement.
{"material": "amorphous Dy₂Zr₂O₇ on monolayer MoS₂", "family": "amorphous insulators on monolayer channels", "design": {"channel": "MoS2", "host": "Zr", "guest": "Dy", "share": 0.5, "nitrogen": 0}, "what": "one periodic stack of amorphous Dy₂Zr₂O₇ and monolayer MoS₂, with two interfaces", "formula": "Dy20Mo12Zr20H8O74S24", "method": "A stack is periodic, with one perfect trigonal prismatic sheet of 12 formula units between the two faces of a film of the insulator. The film was melted and quenched alone by the learned potential PET-MAD, with every mass set to 25 u, and four hydrogens on each face, which extra anions balance (two H₂O in an oxide). Restraints kept it within 21 Å, the anions apart, and each hydrogen on an anion near its face. That potential, with D3's dispersion, laid the sheet on the film and set the stack's height. Then r²SCAN+rVV10 relaxed its atoms for up to about eight steps at Γ, and r²SCAN at one other k-point lined up the sheet and the film's middle by the potentials at their atoms. The insulator's edges are medians over 6 cells of the glass alone, which PET-MAD quenched and r²SCAN relaxed. They are from PBE0 with 1/ε∞ of exact exchange, in one snapshot of PET-MAD's zero-point and 300 K vibrations. The sheet is cut from the 2H crystal, as r²SCAN+rVV10 relaxes that. Its edges are the free sheet's in HSE06, each moved as spin–orbit coupling moves r²SCAN's. The code is our DFT code, but for the crystal, the spin–orbit shifts and the glass's ε∞, which are VASP's.", "check_against_measurements": {"summary": "This method failed its check, against 20 barriers for holes by photoemission on MoS₂ and WS₂ of one or more layers. A change of insulator was 1.31 eV off (root mean square), where 0.5 was allowed and predicting no change gives 1.28. The values were 1.0 eV off, and the worst, one each of TiO₂ and ZnO, 2.5 eV. Three changes of channel on silica were 0.95 eV off, against 0.57. Six conduction edges by internal photoemission were from 0.4 eV too low to 1.4 eV too high. These figures are from before hydrogen was tethered to the anions in the melt. The channel's gap, which the barrier for electrons subtracts, is unchecked, as are the density, the permittivity and the bonds.", "properties": {}}, "known_limit": "Where our DFT code holds a lanthanide's 4f shell in the core, it uses pslibrary's PAW files with an added f projector. That projector was set by agreement with VASP, so a repeat in VASP isn't wholly independent.", "caveats": ["The barriers rest on the dipoles of the film's faces, which the potential and the assumed amount of hydrogen set, and the standard errors leave that out. The potential feels no long-range field, and nothing keeps a film unpolarised. So a stack's barriers are for the film's middle, between faces whose own can differ by 2 eV. An insulator that is grown on a sheet may meet it quite differently, and its screening of the sheet's gap isn't included.", "A stack has a gap if r²SCAN gives it over 0.3 eV at its one k-point. The others are averaged in, and the mean is unsound if they are the majority.", "The learned potential treated Dy as Y. DFT has Dy with its 4f shell in the core, so the edges leave out any 4f levels.", "By our own rule, a cell is partly crystallised if its cations' strongest Bragg peak is over half a perfect crystal's. Glassy ones have 0.15 to 0.4 of it, and some lie between.", "The hybrid's gaps of these glasses can miss those of real films by about 2 eV either way. Silica's is 9.9 eV against a measured 8.9 (Afanas'ev and Stesmans, 2000).", "The quick quench leaves defects in some films, such as molecules of water, or silicon with under four anions."], "against_photoemission": "This very pair wasn't compared. In the check's ZrO₂ on monolayer MoS₂, the barrier for holes is 1.51 eV below one group's measured value. In the check's ZrO₂ on multilayer MoS₂, the barrier for holes is 0.23 eV above one group's measured value. Those two groups' measurements conflict by about 1.7 eV, once the calculated change with thickness is allowed for. This design may miss by another amount.", "this_stack": {"electron_barrier_ev": 2.997, "hole_barrier_ev": 0.691, "r2scan_gap_at_one_k_point_ev": 1.534}, "mean_of_all_stacks": {"electron_barrier_ev": 2.941, "hole_barrier_ev": 0.747, "percent_with_a_gap": 100.0}, "partly_crystallised": false, "strongest_bragg_peak_of_the_cations": 0.359, "closest_pair_across_without_hydrogen": {"atoms": "S–O", "angstrom": 3.09}, "hydrogens_on_no_anion": 0, "oxygens_with_two_or_more_hydrogens": 1, "quench_ps": 14.7, "structure_from_learned_potential": {"lattice_angstrom": [[11.0, 0.0, 0.0], [-5.5, 9.526, 0.0], [0.0, 0.0, 25.022]], "sites_fractional": [["Mo", 0.1826, 0.687, 0.0701], ["S", 0.8463, 0.3522, 0.0084], ["S", 0.8471, 0.3504, 0.1319], ["Mo", 0.3486, 0.0187, 0.07], ["S", 0.0146, 0.6855, 0.0095], ["S", 0.0147, 0.6848, 0.1328], ["Mo", 0.1839, 0.1859, 0.0687], ["S", 0.8488, 0.8512, 0.0077], ["S", 0.8462, 0.8519, 0.1322], ["Mo", 0.3497, 0.5191, 0.0685], ["S", 0.0155, 0.1857, 0.0068], ["S", 0.0177, 0.1866, 0.1293], ["Mo", 0.5142, 0.8513, 0.0693], ["S", 0.182, 0.5209, 0.0069], ["S", 0.1856, 0.5217, 0.13], ["Mo", 0.5149, 0.3523, 0.0694], ["S", 0.1813, 0.0168, 0.0079], ["S", 0.1827, 0.0205, 0.132], ["Mo", 0.6809, 0.6847, 0.0695], ["S", 0.3495, 0.3521, 0.0066], ["S", 0.3485, 0.3531, 0.1311], ["Mo", 0.8471, 0.018, 0.069], ["S", 0.516, 0.686, 0.0068], ["S", 0.5145, 0.6849, 0.1313], ["Mo", 0.68, 0.1843, 0.0697], ["S", 0.348, 0.8525, 0.0077], ["S", 0.3499, 0.8533, 0.1325], ["Mo", 0.847, 0.5182, 0.0707], ["S", 0.5143, 0.1847, 0.0075], ["S", 0.5148, 0.1865, 0.1316], ["Mo", 0.0147, 0.8519, 0.0708], ["S", 0.6824, 0.5188, 0.0077], ["S", 0.6801, 0.5188, 0.1321], ["Mo", 0.0155, 0.3536, 0.0689], ["S", 0.6805, 0.0185, 0.0071], ["S", 0.6796, 0.0177, 0.1313], ["O", 0.7769, 0.4493, 0.4916], ["Dy", 0.9164, 0.5873, 0.7055], ["Zr", 0.7566, 0.5162, 0.5667], ["O", 0.4392, 0.0733, 0.5179], ["Zr", 0.7717, 0.763, 0.6524], ["Zr", 0.614, 0.7083, 0.7788], ["O", 0.4348, 0.268, 0.6427], ["Dy", 0.5809, 0.0019, 0.7654], ["O", 0.5479, 0.2449, 0.4332], ["O", 0.2652, 0.2616, 0.5483], ["Dy", 0.4107, 0.8596, 0.2923], ["O", 0.3038, 0.7942, 0.49], ["O", 0.3959, 0.2125, 0.8299], ["O", 0.7101, 0.6733, 0.8415], ["O", 0.1659, 0.7126, 0.2923], ["Dy", 0.9387, 0.6669, 0.3094], ["O", 0.0001, 0.3537, 0.3396], ["Dy", 0.2833, 0.9576, 0.6769], ["O", 0.7372, 0.3434, 0.598], ["Zr", 0.3033, 0.3412, 0.3956], ["Zr", 0.4112, 0.7084, 0.6557], ["O", 0.9337, 0.3035, 0.4987], ["Zr", 0.8361, 0.9122, 0.2835], ["Zr", 0.0307, 0.8914, 0.5498], ["O", 0.0472, 0.3784, 0.2339], ["Dy", 0.962, 0.0071, 0.7509], ["O", 0.8875, 0.6743, 0.6304], ["O", 0.7838, 0.5251, 0.3944], ["O", 0.3976, 0.6658, 0.2773], ["O", 0.0564, 0.5732, 0.4445], ["Zr", 0.0057, 0.371, 0.4193], ["O", 0.9612, 0.4205, 0.7066], ["O", 0.8096, 0.4292, 0.2904], ["O", 0.9142, 0.3816, 0.8854], ["O", 0.2613, 0.5771, 0.7128], ["O", 0.5169, 0.4255, 0.3687], ["O", 0.4744, 0.058, 0.6149], ["O", 0.9686, 0.6737, 0.5362], ["Dy", 0.9235, 0.3457, 0.7908], ["Dy", 0.0255, 0.011, 0.4191], ["O", 0.6142, 0.1117, 0.315], ["O", 0.5803, 0.6871, 0.6935], ["O", 0.8261, 0.8462, 0.5727], ["O", 0.5003, 0.7307, 0.5097], ["Dy", 0.5451, 0.6307, 0.3231], ["O", 0.7005, 0.212, 0.8002], ["O", 0.7059, 0.1184, 0.6872], ["O", 0.0057, 0.2427, 0.6064], ["O", 0.0443, 0.9206, 0.8201], ["O", 0.8562, 0.0721, 0.2329], ["O", 0.1223, 0.5603, 0.8177], ["O", 0.0271, 0.2316, 0.753], ["Dy", 0.1382, 0.6165, 0.5325], ["Zr", 0.075, 0.2539, 0.5308], ["Dy", 0.6838, 0.9934, 0.3821], ["O", 0.9829, 0.7938, 0.3844], ["O", 0.5051, 0.479, 0.7581], ["Zr", 0.2613, 0.0366, 0.8], ["O", 0.4762, 0.1343, 0.7293], ["O", 0.3736, 0.8491, 0.3773], ["O", 0.007, 0.0452, 0.5145], ["O", 0.4127, 0.8555, 0.7036], ["O", 0.2588, 0.1386, 0.3998], ["Dy", 0.1112, 0.3635, 0.6825], ["O", 0.3042, 0.7445, 0.5953], ["Dy", 0.789, 0.0602, 0.6209], ["Dy", 0.6526, 0.314, 0.3516], ["O", 0.5516, 0.9777, 0.4536], ["Zr", 0.8942, 0.7078, 0.8221], ["O", 0.6212, 0.5714, 0.6089], ["Zr", 0.7154, 0.8448, 0.5054], ["Zr", 0.6121, 0.2243, 0.6643], ["O", 0.753, 0.7001, 0.2937], ["O", 0.1034, 0.8901, 0.4754], ["Zr", 0.4716, 0.9063, 0.5469], ["Zr", 0.3862, 0.7122, 0.4302], ["O", 0.1979, 0.9905, 0.5964], ["Dy", 0.5919, 0.3353, 0.7877], ["O", 0.9786, 0.6522, 0.885], ["Zr", 0.385, 0.1812, 0.5695], ["O", 0.1339, 0.7586, 0.7238], ["O", 0.003, 0.8741, 0.2606], ["O", 0.9064, 0.0294, 0.3463], ["O", 0.5424, 0.381, 0.5345], ["O", 0.8869, 0.9668, 0.668], ["Zr", 0.6055, 0.4509, 0.4496], ["Dy", 0.8471, 0.2543, 0.2767], ["O", 0.5827, 0.8434, 0.6118], ["O", 0.7358, 0.9219, 0.7737], ["Dy", 0.3533, 0.0022, 0.4369], ["O", 0.2592, 0.525, 0.3909], ["Zr", 0.9302, 0.6617, 0.4475], ["Zr", 0.2681, 0.7138, 0.7681], ["O", 0.7907, 0.2377, 0.4064], ["O", 0.1051, 0.2572, 0.4353], ["O", 0.349, 0.4861, 0.6363], ["O", 0.8435, 0.5184, 0.7907], ["O", 0.8342, 0.7425, 0.7368], ["O", 0.1882, 0.052, 0.7285], ["O", 0.806, 0.9519, 0.4432], ["Zr", 0.5014, 0.4604, 0.6789], ["Dy", 0.1829, 0.522, 0.2979], ["O", 0.7383, 0.6659, 0.4847], ["Dy", 0.4182, 0.497, 0.5471], ["O", 0.4199, 0.4542, 0.4589], ["O", 0.6945, 0.0276, 0.5397], ["O", 0.5595, 0.7417, 0.3977], ["O", 0.4624, 0.7479, 0.7948], ["O", 0.2113, 0.4711, 0.5262], ["O", 0.6697, 0.4196, 0.6981], ["O", 0.6415, 0.8753, 0.3029], ["O", 0.3455, 0.9132, 0.8034], ["Dy", 0.6995, 0.2094, 0.4882], ["O", 0.2929, 0.3833, 0.3123], ["H", 0.0931, 0.9272, 0.244], ["H", 0.0614, 0.4001, 0.1965], ["H", 0.9237, 0.1105, 0.204], ["H", 0.2883, 0.3175, 0.286], ["H", 0.018, 0.7075, 0.9167], ["H", 0.842, 0.3192, 0.9097], ["H", 0.9287, 0.4768, 0.8924], ["H", 0.0965, 0.5942, 0.8492]]}, "structure_after_r2scan": {"lattice_angstrom": [[11.0, 0.0, 0.0], [-5.5, 9.526, 0.0], [0.0, 0.0, 25.022]], "sites_fractional": [["Mo", 0.1893, 0.7066, 0.0693], ["S", 0.8548, 0.3735, 0.0071], ["S", 0.8548, 0.3716, 0.1313], ["Mo", 0.3557, 0.0393, 0.069], ["S", 0.0224, 0.7067, 0.0078], ["S", 0.0224, 0.7063, 0.1321], ["Mo", 0.19, 0.2061, 0.068], ["S", 0.8561, 0.872, 0.0061], ["S", 0.8544, 0.8727, 0.1311], ["Mo", 0.3562, 0.5393, 0.0682], ["S", 0.0225, 0.2064, 0.0057], ["S", 0.0232, 0.2054, 0.1293], ["Mo", 0.5221, 0.8722, 0.0683], ["S", 0.1889, 0.5403, 0.006], ["S", 0.1909, 0.5405, 0.1305], ["Mo", 0.5226, 0.3729, 0.0688], ["S", 0.1889, 0.0382, 0.0063], ["S", 0.1895, 0.0404, 0.1314], ["Mo", 0.689, 0.7057, 0.0686], ["S", 0.3567, 0.3729, 0.0058], ["S", 0.3556, 0.3728, 0.1309], ["Mo", 0.8549, 0.0387, 0.068], ["S", 0.5228, 0.7058, 0.0058], ["S", 0.5223, 0.7057, 0.1309], ["Mo", 0.6882, 0.2053, 0.0687], ["S", 0.355, 0.8725, 0.0065], ["S", 0.3568, 0.8731, 0.1317], ["Mo", 0.8552, 0.5395, 0.0695], ["S", 0.5218, 0.2056, 0.0063], ["S", 0.5224, 0.2061, 0.1313], ["Mo", 0.0222, 0.8732, 0.0695], ["S", 0.6897, 0.5392, 0.0063], ["S", 0.6883, 0.5395, 0.1316], ["Mo", 0.0226, 0.3732, 0.0684], ["S", 0.6883, 0.0392, 0.0057], ["S", 0.6881, 0.0383, 0.1306], ["O", 0.7741, 0.4422, 0.4907], ["Dy", 0.91, 0.5843, 0.7049], ["Zr", 0.7521, 0.5075, 0.5666], ["O", 0.4347, 0.0686, 0.5172], ["Zr", 0.7553, 0.7595, 0.6466], ["Zr", 0.6143, 0.7018, 0.7795], ["O", 0.4317, 0.258, 0.6435], ["Dy", 0.5788, 0.9945, 0.7654], ["O", 0.5451, 0.2339, 0.4322], ["O", 0.2651, 0.2611, 0.5516], ["Dy", 0.413, 0.8611, 0.2941], ["O", 0.3004, 0.7927, 0.4897], ["O", 0.3951, 0.2031, 0.8307], ["O", 0.7127, 0.6734, 0.8432], ["O", 0.1612, 0.7094, 0.2948], ["Dy", 0.9286, 0.6552, 0.3126], ["O", 0.016, 0.3475, 0.3441], ["Dy", 0.2809, 0.9505, 0.676], ["O", 0.7338, 0.3346, 0.5976], ["Zr", 0.2996, 0.3374, 0.3955], ["Zr", 0.4126, 0.7017, 0.6565], ["O", 0.9243, 0.2884, 0.4991], ["Zr", 0.8274, 0.9002, 0.2863], ["Zr", 0.0275, 0.885, 0.5493], ["O", 0.0425, 0.3709, 0.236], ["Dy", 0.96, 0.9987, 0.7485], ["O", 0.8745, 0.6683, 0.6299], ["O", 0.7847, 0.5163, 0.393], ["O", 0.3964, 0.6656, 0.277], ["O", 0.0551, 0.5677, 0.4451], ["Zr", 0.9967, 0.3634, 0.4224], ["O", 0.959, 0.4178, 0.7038], ["O", 0.8178, 0.4178, 0.2932], ["O", 0.9141, 0.3693, 0.8844], ["O", 0.2601, 0.5717, 0.7125], ["O", 0.5154, 0.4191, 0.3697], ["O", 0.4736, 0.0499, 0.6142], ["O", 0.9635, 0.6647, 0.5364], ["Dy", 0.922, 0.3403, 0.7875], ["Dy", 0.0235, 0.0064, 0.4201], ["O", 0.6111, 0.1045, 0.3142], ["O", 0.5762, 0.6729, 0.6951], ["O", 0.8199, 0.8382, 0.567], ["O", 0.4917, 0.7229, 0.5119], ["Dy", 0.5344, 0.6249, 0.328], ["O", 0.7, 0.2049, 0.8009], ["O", 0.7031, 0.1135, 0.6883], ["O", 0.0051, 0.2396, 0.6058], ["O", 0.0451, 0.9155, 0.8194], ["O", 0.8523, 0.0618, 0.2338], ["O", 0.1172, 0.5518, 0.8161], ["O", 0.022, 0.2239, 0.7499], ["Dy", 0.14, 0.6171, 0.5332], ["Zr", 0.0759, 0.2503, 0.5305], ["Dy", 0.6792, 0.9883, 0.3842], ["O", 0.9715, 0.7892, 0.3848], ["O", 0.5027, 0.4692, 0.7591], ["Zr", 0.2611, 0.0304, 0.7983], ["O", 0.4727, 0.1267, 0.7301], ["O", 0.382, 0.851, 0.3782], ["O", 0.0213, 0.0464, 0.5142], ["O", 0.4106, 0.8495, 0.7032], ["O", 0.2546, 0.1334, 0.3996], ["Dy", 0.1102, 0.3593, 0.6811], ["O", 0.3078, 0.7404, 0.5956], ["Dy", 0.7892, 0.0607, 0.6214], ["Dy", 0.6468, 0.3068, 0.3504], ["O", 0.5493, 0.9694, 0.4563], ["Zr", 0.8929, 0.7035, 0.8205], ["O", 0.6117, 0.5588, 0.6074], ["Zr", 0.7045, 0.831, 0.5009], ["Zr", 0.6088, 0.2175, 0.6642], ["O", 0.7409, 0.6879, 0.2964], ["O", 0.0971, 0.878, 0.4744], ["Zr", 0.4684, 0.9063, 0.5471], ["Zr", 0.3888, 0.7126, 0.4327], ["O", 0.1962, 0.9811, 0.5955], ["Dy", 0.5906, 0.3264, 0.7876], ["O", 0.9821, 0.6438, 0.8828], ["Zr", 0.3817, 0.1762, 0.5698], ["O", 0.1307, 0.7526, 0.7231], ["O", 0.9908, 0.8591, 0.2611], ["O", 0.9006, 0.0273, 0.3466], ["O", 0.5394, 0.3712, 0.5337], ["O", 0.8851, 0.9595, 0.6654], ["Zr", 0.6014, 0.4406, 0.4494], ["Dy", 0.8531, 0.2401, 0.2868], ["O", 0.5977, 0.8309, 0.6174], ["O", 0.7331, 0.915, 0.7718], ["Dy", 0.3501, 0.9982, 0.4366], ["O", 0.2819, 0.535, 0.3879], ["Zr", 0.9257, 0.6548, 0.4479], ["Zr", 0.2659, 0.708, 0.7679], ["O", 0.786, 0.2318, 0.4044], ["O", 0.1062, 0.2578, 0.4369], ["O", 0.3465, 0.4794, 0.6369], ["O", 0.8393, 0.5101, 0.79], ["O", 0.8313, 0.7362, 0.7403], ["O", 0.1848, 0.0442, 0.7269], ["O", 0.8103, 0.9627, 0.4462], ["Zr", 0.4974, 0.4511, 0.68], ["Dy", 0.1826, 0.5229, 0.2991], ["O", 0.7324, 0.6573, 0.4817], ["Dy", 0.4163, 0.4918, 0.5478], ["O", 0.4161, 0.4432, 0.4597], ["O", 0.6848, 0.0197, 0.5425], ["O", 0.5701, 0.7453, 0.4046], ["O", 0.4607, 0.7408, 0.7941], ["O", 0.2081, 0.4679, 0.5247], ["O", 0.6664, 0.4112, 0.6986], ["O", 0.6351, 0.8677, 0.3062], ["O", 0.3428, 0.9052, 0.8035], ["Dy", 0.6937, 0.2013, 0.4889], ["O", 0.2996, 0.3856, 0.3114], ["H", 0.089, 0.9164, 0.2534], ["H", 0.0463, 0.4055, 0.2005], ["H", 0.9314, 0.1102, 0.21], ["H", 0.3021, 0.3235, 0.2849], ["H", 0.0306, 0.7038, 0.9126], ["H", 0.8243, 0.3076, 0.9003], ["H", 0.9319, 0.4658, 0.8906], ["H", 0.086, 0.5878, 0.8457]]}, "definitions": "The barrier for holes is the channel's valence edge less the insulator's, and that for electrons is the insulator's conduction edge less the channel's. By our own rule, the glass's valence edge passes over one filled level for every 20 anions, which in oxides usually puts it 0.2 to 0.7 eV under the highest, and with nitrogen can put it further. Its conduction edge passes over up to as many empty levels that are spread over fewer than ten atoms.", "run_times": ["r²SCAN and HSE06 on the channel in our DFT code, 2 runs (3 to 12 atoms): 8 to 30 s each on 16 vCPUs (AMD EPYC, Intel Xeon).", "melt, quench and vibrations of the glass with PET-MAD, 6 runs (99 atoms): 1,645 to 2,192 s each on 4 vCPUs (AMD EPYC).", "r²SCAN relaxation of the glass in our DFT code, 6 runs (99 atoms): 100 to 491 s each on 16 vCPUs (AMD EPYC, Intel Xeon).", "levels of the glass in our DFT code, once with HSE06 and twice with dielectric-dependent PBE0, 6 runs (99 atoms): 226 to 477 s each on 16 vCPUs (AMD EPYC, Intel Xeon).", "melt and quench of the film with PET-MAD, 16 runs (122 atoms): 630 to 2,782 s each on 4 vCPUs (AMD EPYC, Intel Xeon).", "relaxation of the sheet on the film with PET-MAD and D3, 16 runs (158 atoms): 476 to 1,164 s each on 4 vCPUs (AMD EPYC).", "r²SCAN+rVV10 relaxation of the stack in our DFT code, 16 runs (158 atoms): 69 to 206 s each on 16 vCPUs (AMD EPYC, Intel Xeon)."]}